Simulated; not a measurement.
{"formula": "Ti7Co3", "space_group": "P6_3mc", "property": "orbital make-up of the electronic states", "method": {"name": "r²SCAN, with Löwdin's projections of the states", "program": "our DFT code", "known_error": "In our tests on 61 crystals, our DFT code and VASP agreed within 0.05 eV on a centre and 1 point on a share nine times in ten, but another choice of orbitals often changes a share by 10 to 60% of itself, and typically moves a centre by 0.1 eV, or by 0.3 for an early metal's d and 0.7 for a metal's p."}, "notes": ["Our DFT code projects the states on free atoms' orbitals, made orthogonal by Löwdin's method, and our own script averages over energy, so counts and shares are approximate.", "A shell's centre is the mean energy of the middle 80% of its filled states, over all its element's atoms, and its marks are the means around their 10% and 90% points. Its count includes its share of the bonds, so a formally empty shell has one too.", "Energies are from the Fermi level, and states are counted down to −12 eV, or −17 for Ti 3d. A shell may have gaps between its marks, so its centre is a mean and needn't be a level. Weight in a distant band can pull a mark far out, and the centre too.", "Densities of states are of both spins, and are converged to about 5%, except beside narrow peaks and in dips. Those at the Fermi level are averaged over about 0.1 eV, so beside a steep edge they take in its tail.", "The rest of the states lies in shells that aren't named, such as most elements' outer s, or in no orbital, as between the atoms. Most metals' empty p shells aren't projected on, so their neighbours' counts and shares take in part of that weight.", "The remaining notes are on the crystal's structure and ground state.", "r²SCAN puts the magnetic metals Cr, Fe and Co too low in energy beside many of their compounds, so one that has been made can seem unstable, most of all where that element is among its competing phases."], "structure": {"cell": {"a": 8.195, "c": 5.221}, "sites": [["Ti", "2b", "1/3", "2/3", 0], ["Ti", "6c", 0.1317, 0.8683, 0.1906], ["Ti", "6c", 0.4637, 0.5363, 0.4835], ["Co", "6c", 0.1911, 0.8089, 0.7395]], "relaxed_in": "r²SCAN", "starting_structure": "a calculated one from the Alexandria database"}, "values": {"filled_shells": {"Ti 3d": {"electrons_per_atom": 2.9, "centre_eV": -1.57, "lower_mark_eV": -3.2, "upper_mark_eV": -0.2}, "Co 3d": {"electrons_per_atom": 7.9, "centre_eV": -2.21, "lower_mark_eV": -3.1, "upper_mark_eV": -1.1}}, "states_at_the_fermi_level_per_eV_per_atom": 0.97, "mean_states_per_eV_per_atom_in_ranges_from_the_fermi_level": {"−1.5 to 0 eV": 1.04, "−0.3 to 0 eV": 1.43, "0 to 0.3 eV": 0.75, "0 to 1.5 eV": 1.13}, "shares_at_the_fermi_level_percent": {"Ti 3d": 68, "Co 3d": 14, "the rest": 18}, "states_at_the_fermi_level_per_eV_per_atom_of_its_element": {"Ti 3d": 0.95, "Co 3d": 0.46}}, "ground_state": {"method": "r²SCAN", "program": "our DFT code", "energy_above_hull_meV_per_atom": 115, "magnetic_order": "none"}, "notes_on_the_results": {"notes": ["Within 1.5 eV of the Fermi level the density of states, per eV and atom and averaged over about 0.1 eV, is highest (1.63) at −0.30 eV. It stays above half of that from −0.83 to +0.08 eV. Within 1.5 eV of the Fermi level it is lowest (0.44) at −0.95 eV."]}, "run_times": {"this_property": ["Our DFT code, r²SCAN single point with density of states (20 atoms, 175 k-points, 1,300-point k-mesh for the density of states): 2.6 min on 16 vCPUs (Intel Xeon)."]}}